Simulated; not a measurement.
{"formula": "TiO(SO4)", "space_group": "C2/c", "property": "Seebeck coefficient against doping and temperature", "of": {"carriers": "holes"}, "method": {"name": "Boltzmann equation at a constant relaxation time, on r²SCAN's bands with spin–orbit coupling", "program": "The DFT code and BoltzTraP2 26.3.1", "known_error": "In our only tests with gaps over 1 eV in r²SCAN, on three oxides and TiCoSb, whose gaps reach 2.2 eV, it fell short of all 14 measured coefficients, typically by a third. Our checks add no k-points between the lines that a note describes, so a value can occasionally be off by several times what they show, above all where many bands cross near an edge, as in a supercell."}, "notes": ["Each mass is that of one parabolic band with as many holes and the same conductivity or Seebeck coefficient.", "The values without an axis are for grains of all orientations side by side. In so low a symmetry the axes are the conductivity's principal ones, which are found anew at each doping and temperature.", "While one sign of carrier conducts, the coefficient depends on how the relaxation time changes with energy, and not on its length. The second set of values has scattering in proportion to the density of states, which in doped crystals missed measurements by more, nearly always falling short, and sometimes had the wrong sign.", "Doping only moves the Fermi level in the static crystal's bands, which is crude at 10²¹ per cm³. Phonon drag and polarons are left out, and whether the crystal can be so doped or so heated isn't calculated.", "The remaining notes are on the crystal's structure and ground state.", "In a wide-gap oxide of Ti, V, Nb, Ta, Mo or W, the gap in r²SCAN is typically 0 to 15% below the measured edge of absorption, by our tests."], "caution": "Some of these results are doubtful; see the notes after them.", "values": {"net_doping_per_cm3": [1e+18, 1e+19, 1e+20, 1e+21], "seebeck_coefficient_microvolt_per_K": {"300 K": [759, 560, 363, 171], "600 K": [805, 606, 408, 207], "900 K": [826, 628, 429, 228]}, "seebeck_coefficient_with_scattering_by_density_of_states_microvolt_per_K": {"300 K": [720, 521, 324, 140], "600 K": [793, 595, 397, 201], "900 K": [822, 623, 425, 226]}, "seebeck_coefficient_by_axis_microvolt_per_K": {"best conducting": {"300 K": [762, 564, 366, 170], "600 K": [812, 614, 415, 215], "900 K": [832, 633, 434, 234]}, "second": {"300 K": [760, 562, 364, 176], "600 K": [798, 600, 401, 199], "900 K": [816, 617, 419, 217]}, "third": {"300 K": [737, 539, 342, 150], "600 K": [797, 599, 400, 203], "900 K": [846, 647, 449, 254]}}, "conductivity_over_relaxation_time_1e18_per_ohm_m_s": {"300 K": [0.0046, 0.046, 0.45, 4.2], "600 K": [0.0034, 0.034, 0.34, 3.2], "900 K": [0.0026, 0.026, 0.26, 2.5]}, "conductivity_over_relaxation_time_by_axis_1e18_per_ohm_m_s": {"best conducting": {"300 K": [0.0062, 0.062, 0.62, 5.9], "600 K": [0.0048, 0.048, 0.47, 4.5], "900 K": [0.0038, 0.038, 0.38, 3.6]}, "second": {"300 K": [0.0062, 0.062, 0.61, 5.7], "600 K": [0.0045, 0.045, 0.45, 4.2], "900 K": [0.0034, 0.034, 0.33, 3.1]}, "third": {"300 K": [0.0013, 0.013, 0.13, 1.1], "600 K": [0.00085, 0.0085, 0.084, 0.76], "900 K": [0.00067, 0.0067, 0.067, 0.63]}}, "fermi_level_below_the_valence_band_top_eV": {"300 K": [-0.17, -0.11, -0.05, 0.02], "600 K": [-0.39, -0.27, -0.15, -0.02], "900 K": [-0.63, -0.45, -0.27, -0.08]}, "conductivity_mass_in_electron_masses": {"300 K": [6.2, 6.2, 6.2, 6.6], "600 K": [8.3, 8.3, 8.4, 8.9], "900 K": [11, 11, 11, 11]}, "seebeck_mass_in_electron_masses": {"300 K": [7.8, 7.8, 7.8, 7.4], "600 K": [5.6, 5.6, 5.5, 5.1], "900 K": [4.4, 4.4, 4.3, 4.1]}, "highest_power_factor_over_relaxation_time_1e10_W_per_m_K2_s": {"300 K": 12, "600 K": 14, "900 K": 13}, "doping_at_that_power_factor_per_cm3": {"300 K": 1e+21, "600 K": 1e+21, "900 K": 1e+21}, "seebeck_coefficient_at_that_power_factor_microvolt_per_K": {"300 K": 174, "600 K": 207, "900 K": 228}, "gap_of_these_bands_eV": 3.08}, "structure": {"cell": {"a": 5.145, "b": 13.783, "c": 9.489, "beta": 89.94}, "sites": [["Ti", "4c", 0.25, 0.25, 0], ["Ti", "4e", 0, 0.0887, 0.25], ["S", "8f", 0.2499, 0.3919, 0.4331], ["O", "8f", 0.0092, 0.3481, 0.0851], ["O", "8f", 0.0515, 0.1851, 0.5912], ["O", "8f", 0.201, 0.1709, 0.1566], ["O", "8f", 0.2219, 0.0313, 0.6698], ["O", "8f", 0.2268, 0.0699, 0.4216]], "relaxed_in": "r²SCAN", "starting_structure": "a calculated one from the Materials Project"}, "ground_state": {"method": "r²SCAN", "program": "dft", "energy_above_hull_meV_per_atom": 0, "magnetic_order": "none"}, "notes_on_the_results": {"notes": ["The holes are so heavy that they may hop rather than move in bands, which the calculation assumes.", "The bands have a gap of 3.08 eV, against a gap of 3.08 eV without spin–orbit coupling.", "Within 0.3 eV of their top, the valence bands have maxima at the zone-boundary point k = (0, 1, 0.5) (one valley) and at the zone-boundary point k = (0, 1, 0) (one valley, 0.26 eV lower). Here k is in the reciprocal axes of the conventional cell. Valleys with a barrier of under 15 meV between them count as one. Where two bands cross, the interpolation can make the crossing look like a valley.", "The sums count the calculated bands' states within 1.2 eV of the band edges, with BoltzTraP2's limit on the Fermi function's argument (fd._FD_XMAX) set to 60. For the second set, our script finds the mean squared velocity at each energy in bins of 0.005 meV, on up to eight randomly shifted k-meshes.", "BoltzTraP2 interpolated the bands from 808 k-points that symmetry leaves distinct, and misses further points near the edges by about 1 meV. The crystal's lattice planes lie up to 9.5 Å apart, so each k-point near a band edge was put on a line of 16 across the zone, at right angles to those planes. As a check, the sums were repeated with lines of half as many, and with a Fourier series that is smoother from one line to the next, each time with other random shifts. That changes the given tables of Seebeck coefficients and conductivities by 3% or less, with a coefficient's size taken as at least 86 μV/K and at most 500.", "The highest power factor is sought among the dopings of 10¹⁷ to 10²¹ per cm³ that give the coefficient the carriers' own sign, and leave the Fermi level within 0.5 eV of the gap. At 600 and 900 K it is still rising at one of those limits."]}, "run_times": {"this_property": ["r²SCAN+SOC single point with band energies, 2 runs (28 atoms, 45 k-points): 29 s (bands at 38 k-points) and 78 s (bands at 144 k-points) on 16 vCPUs (AMD EPYC).", "r²SCAN+SOC single point with band energies, 4 runs (28 atoms, 45 k-points, bands at 166 k-points): 2.5 to 5.0 min each on 16 vCPUs (Intel Xeon), summing to 14 min.", "BoltzTraP2, band interpolation and Boltzmann transport, 3 runs (28 atoms, 24 bands): from 21 s to 33 s (both of those: 808 irreducible k-points) on 4 vCPUs (Intel Xeon), summing to 76 s.", "BoltzTraP2, band interpolation and search for valleys (28 atoms, 24 bands, 150 irreducible k-points): 2 s on 4 vCPUs (Intel Xeon).", "Together these used 4.4 vCPU-hours."]}}